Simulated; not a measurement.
{"formula": "CrNb3Se6", "space_group": "P6_322", "property": "plasma frequency and Fermi velocity", "method": {"name": "r²SCAN", "program": "The DFT code and BoltzTraP2 26.3.1", "known_error": "In our tests on 28 metals, its plasma frequencies missed the measured ones by 13% in the median and were mostly too high, most of all in the magnets Fe and FeSn, at 1.7 and 2.6 times the measured."}, "notes": ["BoltzTraP2 interpolated the bands from 639 irreducible k-points. The sums over the Fermi surface are at 300 K, without spin–orbit coupling. The plasma frequency is Drude's, unscreened. All electrons are taken to have one mean free path λ, which isn't calculated. Correlations that make electrons heavier are left out.", "These are the figures of the magnetic order that is given, and can change much with that order.", "The remaining notes are on the crystal's structure and ground state.", "Without a U, r²SCAN can turn an insulating sulfide or selenide with moments into a metal, as r²SCAN did GaV₄S₈ in our tests, though most such metals had no gap in HSE06 either.", "r²SCAN can give a metal moments that are too large, or that the real one lacks, and can choose the wrong order."], "caution": "Some of these results are doubtful; see the notes after them.", "values": {"plasma_frequency_eV": 0.97, "rms_fermi_velocity_1e5_m_per_s": 1.81, "resistivity_times_mean_free_path_1e-16_ohm_m2": 105, "lowest_plasma_frequency_eV": 0.94, "highest_plasma_frequency_eV": 1.03, "resistivity_times_mean_free_path_along_best_axis_1e-16_ohm_m2": 91.9, "resistivity_times_mean_free_path_along_worst_axis_1e-16_ohm_m2": 113, "spin_polarisation_of_current_percent": 47}, "structure": {"cell": {"a": 6.041, "c": 12.855}, "sites": [["Cr", "2c", "1/3", "2/3", 0.25], ["Nb", "2a", 0, 0, 0], ["Nb", "4f", "1/3", "2/3", 0.5011], ["Se", "12i", 0.002, 0.3327, 0.8704]], "relaxed_in": "r²SCAN", "starting_structure": "a calculated one from the Materials Project"}, "ground_state": {"method": "r²SCAN", "program": "dft", "energy_above_hull_meV_per_atom": 0, "magnetic_order": "ferromagnetic"}, "notes_on_the_results": {"notes": ["The plasma frequency is 0.94 eV in the ab plane and 1.03 along c, with a root mean square of 0.97.", "The resistivity times λ is 113 × 10⁻¹⁶ Ω m² in the ab plane and 91.9 along c, with a harmonic mean of 105.", "The mean plasma frequency is 0.84 eV for the majority spin and 0.50 eV for the minority spin, which add in squares. In these sums the two spins have 0.21 and 0.01 states per eV and atom, with root-mean-square velocities of 1.60 and 3.84 × 10⁵ m/s. With one relaxation time, the current's spin polarisation is 47%, in favour of the majority spin.", "In this method it has few carriers, whose number rests on a slight overlap of the bands, so these figures are only rough."]}, "run_times": {"this_property": ["r²SCAN single point with band energies, 8 runs (20 atoms, 240 k-points, spin-polarised): from 59 s (bands at 42 k-points) to 6.6 min (bands at 320 k-points) on 16 vCPUs, summing to 29 min.", "BoltzTraP2, band interpolation and Boltzmann transport, 4 runs (20 atoms, 14 bands): from 3 s (42 irreducible k-points) to 5 s (639 irreducible k-points) on 4 vCPUs (Intel Xeon), summing to 14 s.", "Together these used 7.6 vCPU-hours."]}}